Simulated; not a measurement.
{"formula": "V5Ru6Zn", "space_group": "Cmmm", "property": "orbital make-up of the electronic states", "method": {"name": "r²SCAN, with Löwdin's projections of the states", "program": "our DFT code", "known_error": "In our tests on 61 crystals, our DFT code and VASP agreed within 0.05 eV on a centre and 1 point on a share nine times in ten, but another choice of orbitals often changes a share by 10 to 60% of itself, and typically moves a centre by 0.1 eV, or by 0.3 for an early metal's d and 0.7 for a metal's p."}, "notes": ["Our DFT code projects the states on free atoms' orbitals, made orthogonal by Löwdin's method, and our own script averages over energy, so counts and shares are approximate.", "A shell's centre is the mean energy of the middle 80% of its filled states, over all its element's atoms, and its marks are the means around their 10% and 90% points. Its count includes its share of the bonds, so a formally empty shell has one too.", "In our tests against measurement (in arXiv:1505.05245 and arXiv:2007.11150), r²SCAN put the d states of Zn and Cd 1.6 to 3.2 eV too high.", "Energies are from the Fermi level, and states are counted down to −12 eV, or −17 for V 3d and Zn 3d. A shell may have gaps between its marks, so its centre is a mean and needn't be a level. Weight in a distant band can pull a mark far out, and the centre too.", "Densities of states are of both spins, and are converged to about 5%, except beside narrow peaks and in dips. Those at the Fermi level are averaged over about 0.1 eV, so beside a steep edge they take in its tail.", "The rest of the states lies in shells that aren't named, such as most elements' outer s, or in no orbital, as between the atoms. Most metals' empty p shells aren't projected on, so their neighbours' counts and shares take in part of that weight.", "The remaining notes are on the crystal's structure and ground state.", "r²SCAN can give a metal moments that are too large, or that the real one lacks, and can choose the wrong order."], "structure": {"cell": {"a": 4.21, "b": 12.673, "c": 5.989}, "sites": [["V", "2a", 0, 0, 0], ["V", "4i", 0, 0.3303, 0], ["V", "4j", 0, 0.3386, 0.5], ["Ru", "4l", 0, 0.5, 0.2466], ["Ru", "8n", 0, 0.1683, 0.2524], ["Zn", "2d", 0, 0, 0.5]], "relaxed_in": "r²SCAN", "starting_structure": "a guess, made by putting other elements into another crystal's structure, and relaxing or resizing it with learned potentials"}, "values": {"filled_shells": {"V 3d": {"electrons_per_atom": 3.8, "centre_eV": -2.83, "lower_mark_eV": -5.0, "upper_mark_eV": -0.5}, "Ru 4d": {"electrons_per_atom": 7.4, "centre_eV": -3.4, "lower_mark_eV": -5.2, "upper_mark_eV": -1.5}, "Zn 3d": {"electrons_per_atom": 9.9, "centre_eV": -7.47, "lower_mark_eV": -7.5, "upper_mark_eV": -6.4}}, "states_at_the_fermi_level_per_eV_per_atom": 0.7, "mean_states_per_eV_per_atom_in_ranges_from_the_fermi_level": {"−1.5 to 0 eV": 0.56, "−0.3 to 0 eV": 0.63, "0 to 0.3 eV": 0.87, "0 to 1.5 eV": 1.71}, "shares_at_the_fermi_level_percent": {"V 3d": 67, "Ru 4d": 27, "the rest": 6}, "states_at_the_fermi_level_per_eV_per_atom_of_its_element": {"V 3d": 1.13, "Ru 4d": 0.38, "Zn 3d": 0.009}}, "ground_state": {"method": "r²SCAN", "program": "our DFT code", "energy_above_hull_meV_per_atom": 14, "magnetic_order": "ferromagnetic"}, "notes_on_the_results": {"notes": ["Within 1.5 eV of the Fermi level the density of states, per eV and atom and averaged over about 0.1 eV, is highest (2.41) at +0.70 eV. Within 1.5 eV of the Fermi level it is lowest (0.28) at −0.60 eV."]}, "run_times": {"this_property": ["Our DFT code, r²SCAN single point with density of states (12 atoms, 486 k-points, 3,179-point k-mesh for the density of states, spin-polarised): 1.8 min on 16 vCPUs (AMD EPYC)."]}}